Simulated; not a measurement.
{"material": "ZrO2 with Y on 12.5% of the cation sites and compensating vacancies on 3.12% of the O sites, as a (001) film at -2% biaxial strain", "series": ["ZrO2 with 2n Y on cation sites and n anion vacancies, in a cell of 32 formula units, as a (001) film at -2% strain: the number n changes", "Fluorite oxides with 4 Y on cation sites and 2 anion vacancies, in a cell of 32 formula units, as a (001) film at -2% strain: the host changes", "ZrO2 with 4 X on cation sites and 2 anion vacancies, in a cell of 32 formula units, as a (001) film at -2% strain: the element X changes", "ZrO2 with 4 Y on cation sites and 2 anion vacancies, in a cell of 32 formula units, as a (001) film: the strain changes"], "method": "Plane-wave PAW DFT in our DFT code, with static nuclei, in a neutral periodic cell of 32 formula units, Zr28Y4O62. Structures were searched with the learned potential PET-MAD, which also proposed the steps, and relaxed on r²SCAN+rVV10's forces at the k-point (¼, ¼, ¼). Values in r²SCAN, PBEsol and LDA are each relaxed again in that functional, on its own lattice, and HSE06's are single points on the r²SCAN+rVV10 structures. Energies, gaps and charges are taken on four k-points that include Γ, after a search for lower electronic states, which also tries spin in the main method, and in the others if the gap is narrow. A gap is between the last filled and the first empty level there, a defect's included. The smooth cutoff is centred at 570 eV, or 510 eV in HSE06. The film is a bulk cell with no surfaces, whose plane is held at this strain from the same composition's stress-free polar phase (positive is tensile). It can stretch and shear out of that plane. The polar phase's long axis is a, its polar and spacer layers alternate along b, and its polar axis is c. Space groups are those of the pure oxides. The starting state was tested for a plateau by relaxing its atoms further, towards 0.001 eV/Å, and then its cell if they moved, and any fall of over 0.5 meV per formula unit was kept. The reversed states and any minimum on a route weren't tested so. The cations are in one fixed quasi-random arrangement. Coordinations are Hoppe's effective ones, with their weighted bond lengths. The dopants' and vacancies' sites aren't searched again in the reversed state, so it can differ in energy. Uniform reversal is a climbing elastic band on which the rows of anions along c are held in step, as is the ions' net shift along a and b. The atoms are otherwise free. A barrier is its top over the starting state. That top wasn't tested for a second unstable direction, so a lower way may lie beside it. The polarisation is half the charge that a reversal moves along c, by Berry phases. Those phases, and the images' and the reversed state's energies, are at (¼, ¼, ¼). The steepest slope is the field along c at which the band's own path would run downhill throughout. Nothing is relaxed in a field, so it only estimates the intrinsic coercive field. Real films switch by nuclei and moving walls, at lower fields.", "known_errors": ["The checks against measurements give mean differences, for r²SCAN+rVV10 unless another method is named. Our marks were set beforehand. A value's is in brackets, and changes between compositions or stresses have to be within 50% of their size, with 80% going the right way.", "The polarisation by the tetragonal route, against spontaneous ones inferred from Y-doped HfO2 films: 12% off on 3 values (mark 20%). This met our marks.", "That polarisation, against √3 times the remanent one of (111) HfO2 films with Ce, Y or Zr: 2.1 times as large on 5 values (mark 20%); the changes are 46% off; 2 of 2 go the right way. This missed our marks. A remanent value counts only the part of a film that is polar and switches.", "The steepest slope of a uniform reversal's energy against its polarisation, on the route where it's least, against the coercive fields along c of (111) HfO2 films with Ce, Y or Zr: 7.7 times as large on 5 values (mark 50%). This missed our marks. Films switch by nuclei and moving walls.", "Barriers have no measured values. Other dopants weren't checked, nor the effects of vacancies or strain.", "VASP's r²SCAN+rVV10 differs by 4% on 22 barriers (of 74 meV per formula unit on average).", "In undoped crystals, on 24 barriers (of 106 meV per formula unit on average), the differences from the RPA are 5% for r²SCAN+rVV10, 7% for r²SCAN, 5% for PBEsol, 9% for LDA and 12% for HSE06.", "The free path is searched twice, the second time harder, and the lower sound one is kept. ", "Our DFT code warns that the Berry phases' mesh is coarse, but 2×2×4 k-points changed 15 polarisations by 0.3% at most.", "Another quasi-random arrangement of the dopants changed 48 uniform barriers by 11% on average, and 37 meV per formula unit at most."], "doubts": ["Some of these results are doubtful; see the notes after them."], "starting_state": {"r²SCAN+rVV10": {"a_b_c_A": [5.177, 4.999, 5.225], "angles_deg": [89.5, 89.8, 90.0], "volume_per_cation_site_A3": 33.81, "by_element": {"Y": {"coordination": 6.9, "bond_A": 2.283, "bader_charge_e": 2.25}, "Zr": {"coordination": 6.5, "bond_A": 2.122, "bader_charge_e": 2.67}, "O": {"coordination": 3.4, "bond_A": 2.134, "bader_charge_e": -1.35}}, "mean_anion_shifts_from_fluorite_A": {"tetragonal_along_a": 0.291, "polar_along_c": 0.237, "antipolar_along_c": 0.228}, "mean_stress_in_the_plane_GPa": -8.8}, "gap_eV": {"r²SCAN+rVV10": 3.94, "HSE06": 5.02}}, "uniform_reversal": {"by the tetragonal structure": {"motion": "The threefold oxygens go back through their fluorite sites, and the same layers end polar.", "no_band_to_a_reversed_state": "In r²SCAN+rVV10 the reversed state relaxed to a structure nearer to the tetragonal phase. It ended 0.19 Å rms from the pure tetragonal phase, with 0 atoms over 0.7 Å from its sites, and 13% of the way to the antipolar phase.", "barrier_to_the_tetragonal_phase_meV_per_formula_unit": {"r²SCAN+rVV10": 1.6, "HSE06": 2.4}, "r²SCAN+rVV10": {"tetragonal_minimum": "yes", "anions'_mean_travel_against_the_cations_A": 0.223, "effective_charge_of_an_anion_over_that_travel_e": -2.07, "images": {"charge_switched_uC_per_cm2": [0.0, 7.1, 11.9, 18.7, 26.6, 34.8, 42.4], "energy_meV_per_formula_unit": [0.0, 1.5, 0.0, -7.5, -22.2, -39.4, -47.9], "largest_force_left_eV_per_A": 0.03}}, "top": {"r²SCAN+rVV10": {"a_b_c_A": [5.177, 4.999, 5.216], "angles_deg": [89.7, 89.7, 90.0], "volume_per_cation_site_A3": 33.75, "by_element": {"Y": {"coordination": 7.1, "bond_A": 2.286, "bader_charge_e": 2.25}, "Zr": {"coordination": 6.5, "bond_A": 2.124, "bader_charge_e": 2.68}, "O": {"coordination": 3.4, "bond_A": 2.137, "bader_charge_e": -1.35}}, "mean_anion_shifts_from_fluorite_A": {"tetragonal_along_a": 0.266, "polar_along_c": 0.195, "antipolar_along_c": 0.176}, "mean_stress_in_the_plane_GPa": -8.5}, "gap_eV": {"r²SCAN+rVV10": 4.1, "HSE06": 5.19}}}, "with the layers changing roles": {"motion": "The spacer layers turn polar as the polar ones turn into spacers. Halfway is the Pbcn structure, or the tetragonal one where the antipolar shift vanishes.", "no_band_to_a_reversed_state": "In r²SCAN+rVV10 the reversed state relaxed to a structure nearer to the tetragonal phase. It ended 0.19 Å rms from the pure tetragonal phase, with 0 atoms over 0.7 Å from its sites, and 12% of the way to the antipolar phase."}, "across the cation planes": {"motion": "The threefold oxygens go on through a plane of cations, by the Pbcm structure. That moves charge the opposite way to the other two routes.", "no_band_to_a_reversed_state": "In r²SCAN+rVV10 the reversed state relaxed to a structure nearer to the tetragonal phase. It ended 0.17 Å rms from the pure tetragonal phase, with 0 atoms over 0.7 Å from its sites, and 16% of the way to the polar phase."}}, "notes_on_the_results": {"doubts": ["Of two searches for the stress-free polar phase, before any neutral vacancy was added, the less distorted cell was kept, which lay 15% of the way to another phase or variant. The other, at 28%, was 20 meV per formula unit lower in r²SCAN+rVV10.", "In LDA, the polar phase relaxed to a structure nearer to the tetragonal phase. It ended 0.19 Å rms from the pure tetragonal phase, with 0 atoms over 0.7 Å from its sites, and 14% of the way to the polar phase."]}, "run_times": ["tighter r²SCAN+rVV10 relaxations of the phases in our DFT code, 6 runs (94 atoms): 43 to 101 s each on 8 vCPUs (AMD EPYC 9755, Intel Xeon).", "one route's r²SCAN+rVV10 relaxations and elastic bands in our DFT code, with starts and steps from PET-MAD, 3 runs (94 atoms): 251 to 823 s each on 8 vCPUs (AMD EPYC 9755).", "r²SCAN+rVV10 single points in our DFT code, with a search for lower electronic states and Bader charges (94 atoms): 1,082 s on 8 vCPUs (AMD EPYC 9755).", "the phases, bands and saddle relaxed again in r²SCAN, in our DFT code, with steps from PET-MAD (94 atoms): 219 s on 8 vCPUs (AMD EPYC 9755).", "tighter r²SCAN relaxations of the phases in our DFT code (94 atoms): 299 s on 8 vCPUs (AMD EPYC 9755).", "r²SCAN single points in our DFT code, with a search for lower electronic states (94 atoms): 371 s on 8 vCPUs (AMD EPYC 9755).", "the phases, bands and saddle relaxed again in PBEsol, in our DFT code, with steps from PET-MAD (94 atoms): 228 s on 8 vCPUs (AMD EPYC 9755).", "tighter PBEsol relaxations of the phases in our DFT code (94 atoms): 212 s on 8 vCPUs (AMD EPYC 9755).", "PBEsol single points in our DFT code, with a search for lower electronic states (94 atoms): 72 s on 8 vCPUs (AMD EPYC 9755).", "the phases, bands and saddle relaxed again in LDA, in our DFT code, with steps from PET-MAD (94 atoms): 291 s on 8 vCPUs (Intel Xeon 6975P-C).", "tighter LDA relaxations of the phases in our DFT code (94 atoms): 132 s on 8 vCPUs (AMD EPYC 9755).", "LDA single points in our DFT code, with a search for lower electronic states (94 atoms): 56 s on 8 vCPUs (AMD EPYC 9755).", "HSE06 single points in our DFT code, with a search for lower electronic states (94 atoms): 40 s on one H100.", "r²SCAN+rVV10 single points in our DFT code, with a search for lower electronic states and Berry phases (94 atoms): 379 s on 8 vCPUs (AMD EPYC 9755)."]}